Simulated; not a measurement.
{"material": "amorphous ErYO₃ on 4H-SiC", "family": "amorphous insulators on GaN and silicon carbide", "design": {"channel": "4H-SiC", "host": "Y", "guest": "Er", "share": 0.5, "nitrogen": 0}, "what": "one cell of amorphous ErYO₃", "formula": "Er20Y20O60", "method": "Quenched from the melt with the learned potential PET-MAD, which also gave the vibrations, and relaxed with its cell in r²SCAN (our DFT code). The gap with vibrations is from one snapshot, so its difference from the gap at rest is noisy. A gap is at Γ. It passes over one filled level for every 20 anions, and up to as many empty ones that are spread over fewer than ten atoms. The optical permittivity is from r²SCAN in VASP.", "check_against_measurements": {"summary": "Barriers for holes were compared with 18 photoemission values from three groups, mostly of simple oxides on GaN. A change of insulator within one group's values was 0.63 eV off, against 1.03 eV for predicting no change, but among the metal oxides alone it was hardly better than predicting no change. Barriers for electrons failed the same check (1.6 eV off, no better than no change), and oxynitrides, the interface's own dipole and the other properties are unchecked.", "properties": {"barrier for holes": {"bar": "missed, with an error in a change of 0.63 eV, where 0.5 was allowed and predicting no change gives 1.03", "least_change_taken_as_resolved": "0.65 eV"}}, "failed": {"barrier for electrons": "an error in a change of 1.63 eV, against a bar of 0.50 and 1.60 for predicting no change"}}, "known_limit": "Against 12 measured cases on GaN and SiC, ten of this method's conduction edges were within about 0.8 eV, as often high as low. MgO's was about 3 eV too low, and that of an oxide of Al and Ti 1.5 eV too high. So a change in the barrier for electrons between insulators was no better than predicting none. Where our DFT code holds a lanthanide's 4f shell in the core, it uses pslibrary's PAW files with an added f projector. That projector was set by agreement with VASP, so a repeat in VASP isn't wholly independent.", "caveats": ["The learned potential treated Er as Y. DFT has Er with its 4f shell in the core, so the edges leave out any 4f levels.", "By our own rule, a cell is partly crystallised if its cations' strongest Bragg peak is over half a perfect crystal's. Glassy ones have 0.15 to 0.4 of it, and some lie between.", "The hybrid's gaps of these glasses can miss those of real films by about 2 eV either way. Silica's is 9.9 eV against a measured 8.9 (Afanas'ev and Stesmans, 2000), and MgO's barriers on GaN are 2.3 eV for holes and 0.1 for electrons, against a measured 1.2 and 2.8 (Supardan and colleagues, 2019)."], "quench_ps": 13.8, "partly_crystallised": true, "density_g_cm3": 6.725, "optical_permittivity_zz": 3.741, "gap_ev": {"r2scan": 3.783, "hse06": 4.756, "dielectric_dependent_pbe0": 5.641, "dielectric_dependent_pbe0_with_vibrations": 5.514}, "cations": {"Er": {"anions_around": 5.7, "median_bond_angstrom": 2.23}, "Y": {"anions_around": 6.15, "median_bond_angstrom": 2.286}}, "largest_force_left_ev_angstrom": 0.022, "structure_from_learned_potential": {"lattice_angstrom": [[11.545, 0.0, 0.0], [0.0, 11.545, 0.0], [0.0, 0.0, 11.545]], "sites_fractional": [["Er", 0.9401, 0.5934, 0.4212], ["Er", 0.8304, 0.0145, 0.1587], ["Er", 0.1269, 0.0116, 0.8506], ["Y", 0.9261, 0.2421, 0.9398], ["Y", 0.7572, 0.6797, 0.7495], ["O", 0.1699, 0.828, 0.9582], ["O", 0.8553, 0.7254, 0.5626], ["Er", 0.5821, 0.8042, 0.9717], ["O", 0.5701, 0.5357, 0.4069], ["O", 0.0969, 0.6444, 0.523], ["O", 0.0417, 0.3411, 0.0565], ["O", 0.941, 0.9074, 0.2777], ["O", 0.9415, 0.153, 0.2496], ["Er", 0.5527, 0.9387, 0.2584], ["O", 0.1083, 0.6816, 0.2613], ["O", 0.4424, 0.6851, 0.8854], ["O", 0.7391, 0.2227, 0.5679], ["O", 0.6152, 0.6075, 0.6431], ["Y", 0.885, 0.107, 0.6293], ["O", 0.6546, 0.7981, 0.1563], ["Y", 0.8309, 0.9356, 0.881], ["O", 0.7633, 0.4708, 0.7792], ["Er", 0.6905, 0.4663, 0.9689], ["O", 0.1166, 0.1942, 0.8803], ["Y", 0.2079, 0.3502, 0.9349], ["O", 0.447, 0.5166, 0.2046], ["Y", 0.7975, 0.8469, 0.409], ["Er", 0.8082, 0.6843, 0.1189], ["O", 0.2472, 0.9694, 0.7203], ["O", 0.1892, 0.1553, 0.3107], ["O", 0.7298, 0.2744, 0.9496], ["O", 0.16, 0.7212, 0.7382], ["O", 0.6023, 0.8054, 0.3955], ["Y", 0.5594, 0.6643, 0.2614], ["O", 0.9251, 0.7508, 0.8038], ["Y", 0.3876, 0.2647, 0.6727], ["Y", 0.5936, 0.1651, 0.4406], ["Y", 0.3743, 0.1837, 0.2339], ["O", 0.0704, 0.4908, 0.7914], ["O", 0.3184, 0.4126, 0.7822], ["Er", 0.5608, 0.1366, 0.0019], ["O", 0.9858, 0.6329, 0.0666], ["O", 0.2745, 0.2369, 0.0753], ["O", 0.6872, 0.9974, 0.0159], ["O", 0.7364, 0.0671, 0.7578], ["Er", 0.1702, 0.2897, 0.4419], ["Er", 0.3327, 0.0114, 0.5369], ["Y", 0.5908, 0.3908, 0.2401], ["O", 0.5446, 0.2408, 0.1507], ["O", 0.4285, 0.7606, 0.1245], ["Er", 0.8815, 0.2916, 0.3749], ["O", 0.922, 0.956, 0.5157], ["O", 0.7045, 0.0266, 0.3225], ["Er", 0.4811, 0.5267, 0.7666], ["O", 0.4508, 0.8723, 0.6277], ["O", 0.2106, 0.534, 0.0118], ["O", 0.5127, 0.176, 0.8218], ["O", 0.2223, 0.4114, 0.2933], ["O", 0.2601, 0.1789, 0.5649], ["Y", 0.0106, 0.8126, 0.6395], ["Y", 0.6692, 0.4445, 0.5333], ["Y", 0.3888, 0.5817, 0.0388], ["O", 0.4449, 0.0305, 0.1265], ["O", 0.5122, 0.4637, 0.9454], ["O", 0.946, 0.0732, 0.0071], ["O", 0.4452, 0.047, 0.3705], ["Er", 0.3722, 0.4763, 0.3822], ["Y", 0.0509, 0.8214, 0.1371], ["Er", 0.2084, 0.5453, 0.6617], ["Y", 0.5056, 0.7154, 0.5345], ["O", 0.6736, 0.8435, 0.8019], ["O", 0.4979, 0.1145, 0.5978], ["O", 0.9787, 0.4379, 0.3162], ["O", 0.1795, 0.9119, 0.4598], ["O", 0.9743, 0.9793, 0.7531], ["O", 0.0011, 0.2002, 0.4931], ["O", 0.2743, 0.419, 0.5382], ["O", 0.8832, 0.8537, 0.0528], ["O", 0.5469, 0.3701, 0.6599], ["Er", 0.107, 0.1617, 0.1338], ["Er", 0.3317, 0.802, 0.7685], ["Er", 0.9229, 0.4235, 0.6992], ["Y", 0.0453, 0.0301, 0.3829], ["O", 0.6998, 0.3221, 0.371], ["O", 0.8955, 0.2547, 0.7552], ["O", 0.8621, 0.4539, 0.525], ["O", 0.3821, 0.6772, 0.3908], ["O", 0.713, 0.6566, 0.9423], ["O", 0.4434, 0.9268, 0.8969], ["Er", 0.0945, 0.4962, 0.1735], ["Er", 0.208, 0.7379, 0.4026], ["O", 0.1673, 0.9753, 0.1441], ["Er", 0.5542, 0.9951, 0.7422], ["Y", 0.0725, 0.6585, 0.8981], ["Y", 0.3255, 0.9047, 0.056], ["Y", 0.6807, 0.2535, 0.7562], ["O", 0.3708, 0.6397, 0.6551], ["O", 0.6905, 0.5288, 0.151], ["O", 0.4595, 0.3008, 0.3708], ["O", 0.8246, 0.6878, 0.3117]]}, "structure_after_r2scan": {"lattice_angstrom": [[11.521, 0.227, 0.275], [0.227, 11.466, 0.142], [0.275, 0.142, 11.383]], "sites_fractional": [["Er", 0.9594, 0.5938, 0.4182], ["Er", 0.8497, 0.0208, 0.1658], ["Er", 0.1236, 0.0238, 0.8584], ["Y", 0.9228, 0.2405, 0.9399], ["Y", 0.758, 0.6804, 0.737], ["O", 0.1667, 0.8617, 0.9771], ["O", 0.8616, 0.7198, 0.5573], ["Er", 0.5639, 0.783, 0.961], ["O", 0.5588, 0.5393, 0.3996], ["O", 0.1008, 0.6617, 0.5216], ["O", 0.0343, 0.3452, 0.0533], ["O", 0.9506, 0.9058, 0.2837], ["O", 0.938, 0.1564, 0.2646], ["Er", 0.5681, 0.9507, 0.2553], ["O", 0.1066, 0.6496, 0.2744], ["O", 0.439, 0.6748, 0.8754], ["O", 0.746, 0.2175, 0.5594], ["O", 0.6128, 0.6116, 0.6376], ["Y", 0.8868, 0.1009, 0.636], ["O", 0.6399, 0.8001, 0.1396], ["Y", 0.8217, 0.9235, 0.8828], ["O", 0.7758, 0.4801, 0.778], ["Er", 0.6925, 0.4728, 0.9616], ["O", 0.1002, 0.213, 0.8492], ["Y", 0.206, 0.3416, 0.9147], ["O", 0.4429, 0.5152, 0.1989], ["Y", 0.8018, 0.8433, 0.411], ["Er", 0.802, 0.6882, 0.1164], ["O", 0.2526, 0.9794, 0.7294], ["O", 0.1841, 0.1466, 0.3071], ["O", 0.7272, 0.2822, 0.9584], ["O", 0.1615, 0.7249, 0.7517], ["O", 0.6023, 0.8063, 0.3837], ["Y", 0.5388, 0.6729, 0.2507], ["O", 0.919, 0.7501, 0.8005], ["Y", 0.3812, 0.2918, 0.613], ["Y", 0.5972, 0.1671, 0.4402], ["Y", 0.367, 0.1855, 0.2363], ["O", 0.0641, 0.4922, 0.7808], ["O", 0.3167, 0.4158, 0.7607], ["Er", 0.5802, 0.1516, 0.0178], ["O", 0.9845, 0.6265, 0.0747], ["O", 0.2626, 0.2088, 0.0585], ["O", 0.7187, 0.028, 0.0322], ["O", 0.732, 0.0594, 0.7551], ["Er", 0.1564, 0.2941, 0.4278], ["Er", 0.3304, 0.0145, 0.5475], ["Y", 0.5942, 0.3991, 0.2424], ["O", 0.5409, 0.2412, 0.1776], ["O", 0.4181, 0.7459, 0.1075], ["Er", 0.8795, 0.2881, 0.3939], ["O", 0.9198, 0.9506, 0.521], ["O", 0.7143, 0.0247, 0.3228], ["Er", 0.4757, 0.5226, 0.7583], ["O", 0.4516, 0.8745, 0.6307], ["O", 0.2052, 0.5226, 0.0026], ["O", 0.5275, 0.1654, 0.8433], ["O", 0.2428, 0.3822, 0.2676], ["O", 0.2545, 0.1845, 0.5467], ["Y", 0.0197, 0.8145, 0.6345], ["Y", 0.6694, 0.4542, 0.5255], ["Y", 0.3803, 0.5705, 0.0316], ["O", 0.4516, 0.0332, 0.1259], ["O", 0.5167, 0.4592, 0.9372], ["O", 0.9886, 0.0845, 0.0321], ["O", 0.45, 0.0533, 0.3718], ["Er", 0.3601, 0.4818, 0.3716], ["Y", 0.0523, 0.8024, 0.1453], ["Er", 0.2051, 0.5581, 0.6543], ["Y", 0.4985, 0.7192, 0.5277], ["O", 0.6662, 0.8446, 0.8036], ["O", 0.4922, 0.1218, 0.6026], ["O", 0.0079, 0.4144, 0.3327], ["O", 0.1753, 0.9089, 0.4943], ["O", 0.9761, 0.9807, 0.7685], ["O", 0.0041, 0.1952, 0.5007], ["O", 0.247, 0.4286, 0.521], ["O", 0.8875, 0.8548, 0.0583], ["O", 0.5535, 0.3735, 0.6564], ["Er", 0.0941, 0.1888, 0.1455], ["Er", 0.3303, 0.8061, 0.7721], ["Er", 0.9276, 0.4138, 0.6915], ["Y", 0.0535, 0.0227, 0.3887], ["O", 0.7018, 0.3279, 0.3695], ["O", 0.879, 0.2528, 0.7571], ["O", 0.8648, 0.4545, 0.5212], ["O", 0.3747, 0.6838, 0.383], ["O", 0.7187, 0.6591, 0.9392], ["O", 0.4358, 0.9135, 0.8969], ["Er", 0.0963, 0.4888, 0.1709], ["Er", 0.2076, 0.7614, 0.3795], ["O", 0.1973, 0.8868, 0.2303], ["Er", 0.5452, 0.9993, 0.7515], ["Y", 0.0557, 0.6473, 0.8929], ["Y", 0.3224, 0.9104, 0.0733], ["Y", 0.6751, 0.2491, 0.7552], ["O", 0.3673, 0.6408, 0.65], ["O", 0.6896, 0.5331, 0.1447], ["O", 0.455, 0.3143, 0.4101], ["O", 0.8427, 0.688, 0.3049]]}, "run_times": ["r²SCAN and HSE06 on the channel's crystal in our DFT code (8 atoms): 8 s on 16 vCPUs (Intel Xeon).", "melt, quench and vibrations of the glass with PET-MAD, 6 runs (100 atoms): 722 to 1,623 s each on 4 vCPUs (Intel Xeon).", "r²SCAN relaxation of the glass in our DFT code, 6 runs (100 atoms): 269 to 690 s each on 16 vCPUs (Intel Xeon).", "levels of the glass in our DFT code, once with HSE06 and twice with dielectric-dependent PBE0, 6 runs (100 atoms): 216 to 736 s each on 16 vCPUs (AMD EPYC, Intel Xeon).", "melt and quench of the insulator on the channel with PET-MAD, 10 runs (270 atoms): 977 to 1,685 s each on 16 vCPUs (AMD EPYC, Intel Xeon).", "r²SCAN relaxation of the stack in our DFT code, 10 runs (366 atoms): 201 to 440 s each on 16 vCPUs (AMD EPYC, Intel Xeon)."]}